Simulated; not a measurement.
{"molecule": "MoCl2(CO)3", "what": "The cross section and rate for the ionisation of tricarbonyldichloromolybdenum by electrons, with its polarisability, in the gas", "formula": "C3Cl2MoO3", "ligands": {"CO": "carbonyl"}, "about": "Each species is calculated as one molecule in vacuum, in its lowest form found. Molecules are chosen to fill series, and some have never been made.", "series": ["The ions of MCl2(CO)3, in the gas", "The ions of MoClₙ(CO)3, in the gas", "The ions of MoCl2(CO)ₙ, in the gas"], "method": {"structure": "The lowest form found of the neutral, a singlet, from starts that the learned potential OrbMol-v2 proposed. It was relaxed in ωB97X-D3(BJ), in PySCF.", "cross_section": "The binary-encounter-Bethe (BEB) model of Kim and Rudd (Phys. Rev. A 50, 3954), a formula with no fitted constant, on the binding and kinetic energies of Hartree–Fock orbitals from PySCF 2.15.1. Those are in def2-TZVP. The level with the largest share (96%) of the orbital that ωB97X-D3(BJ)'s ion lacks is moved to ωB97M-V's vertical ionisation energy, as is any that lies above that, and the others keep Hartree–Fock's energies, which are often too deep. The rates depend strongly on those levels, so they're rougher than the peak. It's the total over all the ions that a collision gives, but leaves out excitation followed by autoionisation. Orbitals of like energies are listed together. Atoms beyond Ne have that basis uncontracted, and SBKJC core potentials, after Huo and Kim (Chem. Phys. Lett. 319, 576). Ionisation from those cores is left out.", "on_G₀W₀'s_levels": "The same sum, on ωB97X-D3(BJ)'s orbitals in that basis, with their binding energies from PySCF's G₀W₀ (density-fitted, by analytic continuation), and with no level moved. Each estimates a band of the photoelectron spectrum, without spin–orbit coupling, though beyond about 20 eV a real band often breaks up into satellites. Levels that DFT puts deeper than 40 eV only keep DFT's energies, and are marked so. A level's make-up is Löwdin's, in the free atoms' orbitals.", "dipole_and_polarisability": "ωB97M-V without its VV10 term, in PySCF, with all electrons in x2c-TZVPPall and diffuse functions. The polarisability is the electronic part alone, from the dipole in small static fields."}, "checks_against_measurements": ["On 1 measured peak cross section of a transition metal's compound, BEB on Hartree–Fock's levels is off by 0.30 Å² (2.0%), but that is too few to judge. BEB on G₀W₀'s levels is off by 9.7%.", "The rates, and the cross sections away from the peak, aren't checked.", "On 23 measured first photoelectron bands of transition metals' compounds (mostly closed shells), G₀W₀ is off by a mean of 0.25 eV (2.6%) and at most 0.7 eV, which passes the limit of 5% that was set beforehand. Their deeper levels aren't checked.", "On 16 measured polarisabilities (of hydrides, halides, three metallocenes and OsO4), ωB97M-V is off by a mean of 0.31 Å³ (3.6%), which passes the limit of 6% that was set beforehand, as do its trends. It had no case like this one, so this counts as unchecked."], "doubts": ["Some of these results are doubtful; see the notes after them."], "vertical_ionisation_energy_eV": {"ωB97M-V": 8.77, "PBE0-D3(BJ)": 8.81, "r²SCAN-D4": 8.75, "B2GP-PLYP-D3(BJ)": 8.84}, "Hartree–Fock_orbitals_[binding_eV,kinetic_eV,electrons]": [[9.9, 44.7, 2, "moved to the ionisation energy"], [10.2, 44.1, 2], [12.2, 24.1, 2], [12.8, 22.8, 2], [13.1, 23.9, 2], [13.3, 29.5, 2], [13.6, 29.4, 2], [14.2, 29.0, 2], [17.7, 53.7, 2], [18.0, 55.7, 2], [18.5, 51.6, 8], [18.8, 50.1, 2], [19.3, 49.2, 2], [19.9, 50.7, 2], [22.9, 70.4, 4], [23.5, 62.7, 2], [28.9, 15.4, 4], [42.2, 77.9, 6], [52.5, 49.5, 6], [83.8, 32.8, 2], [310.9, 436.1, 6], [563.2, 794.4, 6]], "BEB_cross_section_Å²": {"10 eV": 0.179, "12 eV": 0.668, "15 eV": 2.23, "20 eV": 5.45, "30 eV": 11.0, "50 eV": 16.1, "70 eV": 17.5, "100 eV": 17.5, "200 eV": 14.4, "500 eV": 8.76, "1000 eV": 5.38}, "its_peak": {"eV": 83, "Å²": 17.7}, "BEB_rate_coefficient_for_Maxwellian_electrons_m³_per_s": {"kT = 2 eV": {"value": 4.1e-16, "with_the_methods'_highest_and_lowest_ionisation_energies": [4e-16, 4.1e-16]}, "kT = 3 eV": {"value": 3.2e-15, "with_the_methods'_highest_and_lowest_ionisation_energies": [3.1e-15, 3.2e-15]}, "kT = 5 eV": {"value": 2.1e-14, "with_the_methods'_highest_and_lowest_ionisation_energies": [2e-14, 2.1e-14]}, "kT = 10 eV": {"value": 1.1e-13, "with_the_methods'_highest_and_lowest_ionisation_energies": [1.1e-13, 1.1e-13]}}, "on_G₀W₀'s_levels": {"G₀W₀_levels_[binding_eV,kinetic_eV,electrons,make-up]": [[8.8, 46.2, 2, "48% Mo 4d, 31% Cl 3p"], [9.2, 46.1, 2, "50% Mo 4d"], [11.4, 25.3, 2, "93% Cl 3p"], [11.9, 25.0, 2, "86% Cl 3p"], [12.1, 28.0, 2, "74% Cl 3p"], [12.2, 24.5, 2, "88% Cl 3p"], [12.5, 31.3, 2, "70% Cl 3p"], [13.1, 30.4, 2, "73% Cl 3p"], [15.5, 54.2, 2, "39% O 2p"], [15.9, 56.5, 2, "54% O 2p, 21% C 2p"], [16.5, 52.7, 10, "55% O 2p, 28% C 2p"], [17.2, 51.6, 4, "52% O 2p, 32% C 2p"], [19.5, 69.5, 4, "50% O 2p"], [20.0, 59.7, 2, "33% O 2p, 29% C 2s"], [24.4, 15.6, 4, "90% Cl 3s"], [35.6, 79.0, 6, "57% O 2s"], [46.9, 49.7, 6, "97% Mo 4p", "DFT's"], [74.0, 33.1, 2, "95% Mo 4s", "DFT's"], [284.0, 435.4, 6, "99% C 1s", "DFT's"], [526.2, 793.7, 6, "100% O 1s", "DFT's"]], "BEB_cross_section_Å²": {"10 eV": 0.286, "12 eV": 0.922, "15 eV": 3.14, "20 eV": 7.31, "30 eV": 13.8, "50 eV": 19.3, "70 eV": 20.7, "100 eV": 20.4, "200 eV": 16.6, "500 eV": 9.97, "1000 eV": 6.1}, "its_peak": {"eV": 79, "Å²": 20.8}, "BEB_rate_coefficient_for_Maxwellian_electrons_m³_per_s": {"kT = 2 eV": 5.8e-16, "kT = 3 eV": 4.3e-15, "kT = 5 eV": 2.7e-14, "kT = 10 eV": 1.4e-13}, "agreement": "Its first level, at 8.75 eV, is within 1% of ωB97M-V's vertical ionisation energy. Its peak is 18% above that on Hartree–Fock's levels, and its rate at kT = 3 eV is 38% above theirs."}, "in_ωB97M-V": {"dipole_moment_D": 1.71, "mean_polarisability_Å³": 17.5}, "atoms_in_ωB97X-D3(BJ)_Å": "Mo 0.000 0.000 0.000; Cl 0.341 2.292 -0.233; Cl 1.483 -1.302 1.159; C -0.982 -1.740 -0.265; O -1.570 -2.696 -0.439; C -0.272 -0.063 -1.964; O -0.367 -0.120 -3.094; C -1.834 0.429 0.617; O -2.866 0.665 1.028", "notes_on_the_results": {"doubts": ["The methods disagree on the spin of MoCl2(CO)3: the triplet is lower in ωB97M-V, by up to 0.08 eV. The relaxed MoCl2(CO)3 is taken as the singlet in every method."]}, "run_times": ["ωB97X-D3(BJ) relaxations of a neutral species, with its vibrations, and its single points in four functionals and with spin–orbit coupling, and its ions at that structure, its Hartree–Fock orbitals and its dipole in small fields, in PySCF (9 atoms): 2,673 s on 8 vCPUs (AMD EPYC).", "ωB97X-D3(BJ) single points of a neutral and its cation, with the neutral's Hartree–Fock orbitals and G0W0 levels, in PySCF (9 atoms): 182 s on 8 vCPUs (Intel Xeon)."]}